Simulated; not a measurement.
{"formula": "K3Gd(PO4)2", "space_group": "P2_1/m", "property": "electronic permittivity and Born charges", "method": {"name": "HSE06 perturbation theory, with the ions held, on the structure from r²SCAN, in its magnetic order", "program": "dft", "known_error": "In our tests of HSE06 on 15 magnetic insulators, beside four in which it gave no value or didn't finish, the electronic permittivity was typically 6% from the measured one, and no crystal's mean error was much over 10%, except in two compounds of Eu, whose values were 20 and 51% too high."}, "notes": ["The indices and the reflectance, at normal incidence, hold well below the gap and above the vibrations, and the polarisability is by Clausius and Mossotti's relation. A single permittivity is a mean over directions, and the single index and the reflectance follow from the mean electronic permittivity. The principal indices are listed lowest first, and the birefringence is their spread.", "Tensors have x along a and y in the plane of a and b, and a Born tensor is that of the atom at its site's listed position, with a row for each direction of the field. An element's sites are numbered in the structure's order.", "The structure's stability wasn't tested in HSE06.", "The remaining notes are on the crystal's structure and ground state.", "The gap in r²SCAN is typically 20 to 30% too narrow, by our tests.", "r²SCAN can choose the wrong magnetic order, or give one to a crystal that really has none."], "caution": "The crystal's structure or ground state is in some doubt; see the notes after the results.", "values": {"electronic_permittivity": 2.65, "refractive_index": 1.63, "principal_refractive_indices": [1.603, 1.638, 1.645], "birefringence": 0.042, "reflectance_below_the_gap": 0.057, "electronic_polarisability_Å3_per_formula_unit": 16.7, "electronic_permittivity_tensor": [[2.57, 0, 0.01], [0, 2.68, 0], [0.01, 0, 2.71]], "born_charges_e": [{"site": "K1", "mean": 1.25, "tensor": [[1.37, 0, 0.09], [0, 1.17, 0], [0.07, 0, 1.2]]}, {"site": "K2", "mean": 1.19, "tensor": [[1.18, 0, 0.01], [0, 1.19, 0], [0.03, 0, 1.21]]}, {"site": "K3", "mean": 1.22, "tensor": [[1.37, 0, 0.04], [0, 1.15, 0], [0.03, 0, 1.14]]}, {"site": "Gd", "mean": 3.95, "tensor": [[3.27, 0, 0.07], [0, 4.19, 0], [0.17, 0, 4.4]]}, {"site": "P1", "mean": 3.16, "tensor": [[2.58, 0, 0], [0, 3.53, 0], [-0.34, 0, 3.37]]}, {"site": "P2", "mean": 3.59, "tensor": [[3.36, 0, 0], [0, 3.71, 0], [0.1, 0, 3.69]]}, {"site": "O1", "mean": -1.69, "tensor": [[-1.6, 0, -0.25], [0, -1.25, 0], [-0.1, 0, -2.21]]}, {"site": "O2", "mean": -1.66, "tensor": [[-1.82, 0, 0.19], [0, -1.37, 0], [0.29, 0, -1.79]]}, {"site": "O3", "mean": -1.89, "tensor": [[-1.46, 0, 0.52], [0, -1.33, 0], [0.58, 0, -2.87]]}, {"site": "O4", "mean": -1.68, "tensor": [[-2.38, 0, 0.03], [0, -1.3, 0], [-0.01, 0, -1.36]]}, {"site": "O5", "mean": -1.77, "tensor": [[-1.41, 0.06, 0.05], [0.09, -2.31, 0.57], [0.04, 0.6, -1.6]]}, {"site": "O6", "mean": -1.95, "tensor": [[-1.53, 0.56, -0.4], [0.7, -2.53, 0.82], [-0.45, 0.75, -1.79]]}]}, "structure": {"cell": {"a": 7.394, "b": 5.634, "c": 9.44, "beta": 90.82}, "sites": [["K", "2e", 0.0059, 0.25, 0.1906], ["K", "2e", 0.299, 0.25, 0.918], ["K", "2e", 0.8642, 0.25, 0.5908], ["Gd", "2e", 0.5064, 0.25, 0.2904], ["P", "2e", 0.3104, 0.25, 0.5734], ["P", "2e", 0.7321, 0.25, 0.9116], ["O", "2e", 0.2164, 0.25, 0.4258], ["O", "2e", 0.515, 0.25, 0.546], ["O", "2e", 0.6744, 0.25, 0.0684], ["O", "2e", 0.9374, 0.25, 0.8984], ["O", "4f", 0.2562, 0.0264, 0.6578], ["O", "4f", 0.3471, 0.5266, 0.1627]], "relaxed_in": "r²SCAN", "starting_structure": "a measured one from the Crystallography Open Database"}, "ground_state": {"method": "r²SCAN", "program": "dft", "energy_above_hull_meV_per_atom": 0, "magnetic_order": "ferromagnetic", "kind_of_order_is_decided_in_this_method": false}, "notes_on_the_results": {"notes": ["The remaining notes are on the crystal's structure and ground state.", "The magnetic order is undecided, since the lowest states are too close to rank with confidence."]}, "run_times": {"this_property": ["HSE06 single point (28 atoms, 8 k-points, spin-polarised): 54 s on 16 vCPUs (Intel Xeon).", "HSE06 DFPT permittivity and Born charges with their ground state (28 atoms, 8 k-points, further k-points of its own for the field's response, spin-polarised): 5.5 min on 32 vCPUs (Intel Xeon).", "Together these used 3.2 vCPU-hours."]}}